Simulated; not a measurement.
{"material": "TlCuSe2", "space_group": "I-42d (122)", "method": "Plane-wave PAW DFT in our DFT code, on a perfect, fully ordered crystal, which may really be disordered, or stable only at another pressure or temperature. The main method, r²SCAN, relaxed it at 0 K within its space group, and searched its primitive cell for a lower electronic or magnetic state. Its Fermi surface is in r²SCAN, PBEsol, LAK (the meta-GGA of Lebeda, Aschebrock and Kümmel), HSE06 and r²SCAN with spin–orbit coupling, all from that structure and any moments, with no further search. Spin–orbit coupling is left out unless it's named. The interpolated bands were cut into sheets at a row of energies, for a thermal mean at 295 K, and Chambers's formula was summed over the electrons' semiclassical orbits on them, without magnetic breakdown. Except in any section on phonons, the scattering isn't calculated. Every state is assumed to have either the same mean free path λ or the same relaxation time, whose size then cancels from the weak-field Hall coefficient. The Hall tensors for assumed scattering in r²SCAN, PBEsol, LAK and HSE06, at 295 K, and any bands' parts of them, come instead from further runs, in which our own code summed the weak-field limit of Chambers's formula over the sheets' triangles, with no orbits. Those sheets were cut at the usual accuracy.", "definitions": "The Hall tensor R is that of E = (R B) × J, and is negative for electrons. Its mean is a third of its trace. The Hall density is 1/|eR|, from that mean, and counts the carriers only for a single round pocket. ρλ is the resistivity times an equal path, and its mean is that of the mean conductivity. The Hall mobility is the size of the mean R over the mean resistivity, so in an anisotropic metal it mixes directions. It's left out where the anisotropy is extreme, or puts it above the mobility for every choice of axes. The ballistic conductance is per area of the named plane. x lies along a, y in the plane of a and b, and z at right angles to both.", "tests": "Our tests, as shares of a Hall tensor's largest component (or of 0.5e-10 m³/C, if that is more), for assumed scattering: in the main method, finer meshes and sheets moved about 4,000 metals' tensors at 0 K by a median 0.3%, about one in 100 by over 10%, and the worst by 56%. Our own sum over the triangles stands in for the orbits where the usual sheets failed, where ρλ differs over tenfold between directions, or where the tensors at 0 and 295 K lie very far apart. In PBEsol, VASP with BoltzTraP2 repeated 131 cells of up to 8 atoms within a median 2.5% for equal paths and 5% for equal times, though a tenth were over about 20% off, and the worst 73%. The finer settings moved the mean transverse magnetoresistance at 100 T nm by a median 0.3% of itself and up to 20%, where it's over 0.001%. HSE06's k-mesh is twice as coarse as the others', and neither it nor the phonons' meshes were tested.", "lab_check": "Our Hall coefficients missed their lab check, which was fixed beforehand for equal paths. In 15 nonmagnetic compounds at room temperature, two of them silicides and none an aluminide, the main method's differed from the measured ones by a median 59%, with one sign wrong, and 5 of 14 elements' signs were wrong too. For equal times the compounds' differed by 57%, with no sign wrong. With the phonons' own scattering they differed by 39%, with no sign wrong, in the 14 that gave a value. Most of the measurements are of films or were read off figures, and three doubtful ones were left out. Other studies of three of our worst misses, which we looked for only afterwards, differ from those used by up to tenfold and lie nearer to ours, so these figures may overstate our errors up to twofold.", "doubts": ["Some of these results are doubtful; see the notes after them."], "with_the_phonons'_scattering": "Its phonons weren't calculated, so its stability is unchecked too.", "Hall_coefficient_at_295_K_for_assumed_scattering_1e-10_m3_C": {"r²SCAN": {"equal_mean_free_paths": {"field along a": -520.0, "field along c": -2550.0, "mean": -1200.0}, "equal_relaxation_times": {"field along a": -2790.0, "field along c": -3830.0, "mean": -3140.0}}, "PBEsol": {"equal_mean_free_paths": {"field along a": -168.0, "field along c": -341.0, "mean": -226.0}, "equal_relaxation_times": {"field along a": -512.0, "field along c": -584.0, "mean": -536.0}}, "LAK": {"equal_mean_free_paths": {"field along a": -553.0, "field along c": -3810.0, "mean": -1640.0}, "equal_relaxation_times": {"field along a": -4550.0, "field along c": -5900.0, "mean": -5000.0}}, "HSE06": {"equal_mean_free_paths": {"field along a": -8360.0, "field along c": -19700.0, "mean": -12100.0}, "equal_relaxation_times": {"field along a": -27500.0, "field along c": -30900.0, "mean": -28600.0}}}, "no_result": {"r²SCAN with spin–orbit coupling": "It has a gap, or at least no Fermi surface that could be resolved at 0 K."}, "its_mean_for_equal_paths": {"sign": "All 4 methods with a value have it negative, though they share that assumption.", "range_across_methods_1e-10_m3_C": 11900.0, "as_percent_of_their_mean_size": 310.0}, "from_that_mean": {"r²SCAN": {"sign": "as of electrons", "Hall_density_1e22_per_cm3": 0.00522, "Hall_density_per_atom": 0.00134, "Hall_mobility_for_each_nm_of_path_cm2_V_s": 6.99}, "PBEsol": {"sign": "as of electrons", "Hall_density_1e22_per_cm3": 0.0276, "Hall_density_per_atom": 0.0071, "Hall_mobility_for_each_nm_of_path_cm2_V_s": 5.66}, "LAK": {"sign": "as of electrons", "Hall_density_1e22_per_cm3": 0.00381, "Hall_density_per_atom": 0.000978, "Hall_mobility_for_each_nm_of_path_cm2_V_s": 7.3}, "HSE06": {"sign": "as of electrons", "Hall_density_1e22_per_cm3": 0.000514, "Hall_density_per_atom": 0.000132, "Hall_mobility_for_each_nm_of_path_cm2_V_s": 19.6}}, "by_band_in_r²SCAN_for_equal_paths": {"about": "The bands near the Fermi level, upwards in energy, but for those with next to no part. Two that a screw axis sticks together on a face of the zone count as one.", "bands": [{"percent_of_the_conductivity": 6.2, "part_of_the_mean_Hall_coefficient_1e-10_m3_C": 291.0}, {"percent_of_the_conductivity": 35.0, "part_of_the_mean_Hall_coefficient_1e-10_m3_C": 999.0}, {"percent_of_the_conductivity": 57.2, "part_of_the_mean_Hall_coefficient_1e-10_m3_C": -2380.0}, {"percent_of_the_conductivity": 1.6, "part_of_the_mean_Hall_coefficient_1e-10_m3_C": -111.0}]}, "magnetoresistance": {"about": "The rise of the resistivity in a field, in % and to no finer than 0.001, for equal paths. It depends only on the field times the path. A mean is over fields and currents along x, y and z. These values have no lab check.", "transverse_mean": {"r²SCAN": {"100 T nm": 7.3, "1000 T nm": 290.0}, "PBEsol": {"100 T nm": 6.9, "1000 T nm": 240.0}, "LAK": {"100 T nm": 6.7, "1000 T nm": 290.0}, "HSE06": {"100 T nm": 9.8, "1000 T nm": 500.0}}, "longitudinal_mean": {"r²SCAN": {"100 T nm": 1.6, "1000 T nm": 12.0}, "PBEsol": {"100 T nm": 2.7, "1000 T nm": 22.0}, "LAK": {"100 T nm": 1.1, "1000 T nm": 9.4}, "HSE06": {"100 T nm": 0.94, "1000 T nm": 7.3}}, "in_r²SCAN_at_100_T_nm": {"field along x": {"current along x": 2.0, "current along y": 6.8, "current along z": 7.7}, "field along y": {"current along x": 6.8, "current along y": 2.0, "current along z": 7.7}, "field along z": {"current along x": 7.4, "current along y": 7.4, "current along z": 0.68}}}, "Fermi_surface": {"r²SCAN": {"rho_lambda_1e-16_ohm_m2": {"along a": 1570.0, "along c": 2080.0, "mean": 1710.0}, "mean_speed_1e5_m_s": 2.41, "ballistic_conductance_1e15_S_m2": {"(001)": 0.00349, "(100)": 0.0044, "(110)": 0.00466, "(101)": 0.00442, "(111)": 0.00464}}, "PBEsol": {"rho_lambda_1e-16_ohm_m2": {"along a": 395.0, "along c": 409.0, "mean": 399.0}, "mean_speed_1e5_m_s": 2.33, "ballistic_conductance_1e15_S_m2": {"(001)": 0.0178, "(100)": 0.0186, "(110)": 0.0187, "(101)": 0.019, "(111)": 0.019}}, "LAK": {"rho_lambda_1e-16_ohm_m2": {"along a": 2010.0, "along c": 2920.0, "mean": 2240.0}, "mean_speed_1e5_m_s": 2.76, "ballistic_conductance_1e15_S_m2": {"(001)": 0.00254, "(100)": 0.00342, "(110)": 0.00362, "(101)": 0.0034, "(111)": 0.00358}}, "HSE06": {"rho_lambda_1e-16_ohm_m2": {"along a": 5420.0, "along c": 8650.0, "mean": 6190.0}, "mean_speed_1e5_m_s": 5.0, "ballistic_conductance_1e15_S_m2": {"(001)": 0.000935, "(100)": 0.00129, "(110)": 0.00132, "(101)": 0.00125, "(111)": 0.0013}}}, "at_0_K": {"Hall_coefficient_1e-10_m3_C": {"r²SCAN": {"equal_mean_free_paths": {"field along a": 16500.0, "field along c": -46400.0, "mean": -4460.0}, "equal_relaxation_times": {"field along a": -148000.0, "field along c": -141000.0, "mean": -146000.0}}, "PBEsol": {"equal_mean_free_paths": {"field along a": -126.0, "field along c": -647.0, "mean": -300.0}, "equal_relaxation_times": {"field along a": -1200.0, "field along c": -1450.0, "mean": -1280.0}}, "LAK": {"equal_mean_free_paths": {"field along a": 25900.0, "field along c": -65900.0, "mean": -4670.0}, "equal_relaxation_times": {"field along a": -220000.0, "field along c": -202000.0, "mean": -214000.0}}, "HSE06": {"equal_mean_free_paths": {"field along a": 784000.0, "field along c": -1610000.0, "mean": -13900.0}, "equal_relaxation_times": {"field along a": -6390000.0, "field along c": -4600000.0, "mean": -5800000.0}}, "r²SCAN with spin–orbit coupling": "It has a gap, or at least no Fermi surface that could be resolved at 0 K."}, "largest_change_of_a_component_with_finer_meshes_and_sheets_in_r²SCAN": {"equal_mean_free_paths": {"1e-10_m3_C": 240.0, "percent_of_the_largest_component": 0.5}, "equal_relaxation_times": {"1e-10_m3_C": 660.0, "percent_of_the_largest_component": 0.4}}}, "copper_calculated_likewise": {"Hall_coefficient_at_295_K_1e-10_m3_C": {"with_the_phonons'_scattering": {"r²SCAN": -0.399, "PBEsol": -0.389, "RPBE": -0.477}, "equal_mean_free_paths": {"r²SCAN": -0.357, "PBEsol": -0.358, "LAK": -0.35, "HSE06": -0.375}, "equal_relaxation_times": {"r²SCAN": -0.452, "PBEsol": -0.453, "LAK": -0.444, "HSE06": -0.472}}, "transverse_magnetoresistance_at_100_T_nm_percent": {"r²SCAN": 0.027, "PBEsol": 0.027, "LAK": 0.027, "HSE06": 0.028}}, "structure_in_r²SCAN": {"conventional_cell": {"lengths_A": [5.8918, 5.8918, 11.8438], "angles_deg": [90.0, 90.0, 90.0]}, "primitive_vectors_A": [[-2.9459, 2.9459, 5.9219], [2.9459, -2.9459, 5.9219], [2.9459, 2.9459, -5.9219]], "fractional_sites": [["Tl", 0.0, 0.0, 0.0], ["Tl", 0.75, 0.25, 0.5], ["Cu", 0.5, 0.5, 0.0], ["Cu", 0.25, 0.75, 0.5], ["Se", 0.375, 0.4214, 0.5464], ["Se", 0.875, 0.8286, 0.4536], ["Se", 0.5786, 0.125, 0.9536], ["Se", 0.1714, 0.625, 0.0464]]}, "notes_on_the_results": {"doubts": ["In r²SCAN, PBEsol, LAK and HSE06 its Fermi surface is small, so a slight shift of its bands or slight doping could change these values greatly.", "It has a gap, or nearly one, in r²SCAN with spin–orbit coupling, so it may be no metal."]}, "run_times": ["r²SCAN relaxation of the crystal, with a search for lower electronic states, in our DFT code (8 atoms): 910 s on 32 vCPUs (AMD EPYC 9755).", "r²SCAN Fermi sheets at 295 K, with their orbits in a magnetic field, in our DFT code (8 atoms): 202 s on 16 vCPUs (Intel Xeon).", "r²SCAN Fermi sheets at 0 K, with their orbits in a magnetic field, in our DFT code, 2 runs (8 atoms): 70 to 98 s each on 16 vCPUs (Intel Xeon).", "PBEsol Fermi sheets at 295 K, with their orbits in a magnetic field, in our DFT code (8 atoms): 51 s on 16 vCPUs (Intel Xeon).", "PBEsol Fermi sheets at 0 K, with their orbits in a magnetic field, in our DFT code (8 atoms): 63 s on 16 vCPUs (Intel Xeon).", "LAK Fermi sheets at 295 K, with their orbits in a magnetic field, in our DFT code (8 atoms): 70 s on 16 vCPUs (Intel Xeon).", "LAK Fermi sheets at 0 K, with their orbits in a magnetic field, in our DFT code (8 atoms): 82 s on 16 vCPUs (Intel Xeon).", "HSE06 Fermi sheets at 295 K, with their orbits in a magnetic field, in our DFT code (8 atoms): 326 s on 16 vCPUs (Intel Xeon).", "HSE06 Fermi sheets at 0 K, with their orbits in a magnetic field, in our DFT code (8 atoms): 436 s on 16 vCPUs (Intel Xeon).", "r²SCAN with spin–orbit coupling Fermi sheets at 295 K, with their orbits in a magnetic field, in our DFT code (8 atoms): 153 s on 16 vCPUs (AMD EPYC).", "r²SCAN with spin–orbit coupling Fermi sheets at 0 K, with their orbits in a magnetic field, in our DFT code (8 atoms): 108 s on 16 vCPUs (AMD EPYC).", "r²SCAN Fermi sheets at 295 K, for the sum over their triangles, in our DFT code (8 atoms): 118 s on 16 vCPUs (AMD EPYC).", "PBEsol Fermi sheets at 295 K, for the sum over their triangles, in our DFT code (8 atoms): 155 s on 16 vCPUs (Intel Xeon).", "LAK Fermi sheets at 295 K, for the sum over their triangles, in our DFT code (8 atoms): 114 s on 16 vCPUs (AMD EPYC).", "HSE06 Fermi sheets at 295 K, for the sum over their triangles, in our DFT code (8 atoms): 351 s on 16 vCPUs (AMD EPYC)."]}